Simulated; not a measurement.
{"formula": "CaYAg6", "space_group": "Pm-3", "property": "electric field gradients and quadrupole couplings", "method": {"name": "r²SCAN", "program": "dft", "known_error": "In our tests on 74 crystals, 83 quadrupole couplings of various elements lay typically 10% from the measured ones, and within 25% four times in five, though small ones can be far off."}, "notes": ["The gradients are for atoms at rest. Vzz is the tensor's principal value of largest size."], "structure": {"cell": {"a": 5.451}, "sites": [["Ca", "1a", 0, 0, 0], ["Y", "1b", 0.5, 0.5, 0.5], ["Ag", "6f", 0.2503, 0, 0.5]], "relaxed_in": "r²SCAN", "starting_structure": "a calculated one from the Alexandria database"}, "values": {"sites": {"Ca": {"Vzz_1e21_V_per_m2": 0.0}, "Y": {"Vzz_1e21_V_per_m2": 0.0}, "Ag": {"Vzz_1e21_V_per_m2": -7.33, "asymmetry": 0.24, "Vzz_axis": "along ⟨100⟩ (towards a neighbouring Ag)"}}}, "ground_state": {"method": "r²SCAN", "program": "dft", "energy_above_hull_meV_per_atom": 68, "magnetic_order": "none"}, "notes_on_the_results": {"notes": ["By Löwdin's projections, Ag's d orbitals hold 9.81 electrons, and dxy + dx²−y² − (dxz + dyz)/2 − dz² is +0.01, with z along the axis of Vzz. These counts move charge from anions to cations, so they compare only between sites with like neighbours, and to about 0.03 electron. A positive imbalance makes Vzz more positive, but uneven p orbitals, which aren't counted, often outweigh it."]}, "run_times": {"this_property": ["r²SCAN single point with electric field gradients (8 atoms, 2,662 k-points): 6 s on 16 vCPUs (AMD EPYC).", "r²SCAN single point with electric field gradients (8 atoms, 1,372 k-points): 34 s on 4 vCPUs (Intel Xeon).", "r²SCAN single point (8 atoms, 9×9×9 k-mesh): 23 s on 4 vCPUs (Intel Xeon).", "Together these used 5.4 vCPU-minutes."]}}